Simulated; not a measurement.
{"title": "Selective deposition: binding and first reactions of CF₃C₂H₄SH [3,3,3-trifluoropropanethiol] on methylated amorphous SiO₂ (a model of SiOCH), with 2.8 Si–CH₃ and 1.4 OH per nm²", "notation": "A star marks what is bound to the surface.", "series": [{"series": "Selective deposition: CF₃C₂H₄SH [3,3,3-trifluoropropanethiol] on each surface", "what_changes": "the surface"}, {"series": "Selective deposition: each inhibitor on methylated amorphous SiO₂ (a model of SiOCH), with 2.8 Si–CH₃ and 1.4 OH per nm²", "what_changes": "the inhibitor"}], "method": {"slab": "The slab was cut from a glass that the learned potential PET-MAD-S 1.6 quenched from the melt, and that r²SCAN+rVV10 relaxed to zero stress. Its lower part is held, and the cut bonds there are capped with H or OH. That potential chose which silanols to condense, and CH₃ then took the place of four of the six OH that were left. One OH lies in the open, and the other is sheltered, on a Si that also bears a CH₃. r²SCAN+rVV10 relaxed that, and found none of a learned potential's annealed forms lower. For this record DFT relaxed all but the 34 held atoms of the slab's 109 (Si₂₉C₄H₂₀O₅₆), in a periodic cell of 12.05 by 12.04 Å at 91° (1.45 nm²) that is 30 Å high.", "dft": "Plane-wave PAW DFT, with a cutoff of 570 eV (around which the plane waves fade out), the Γ point alone, Gaussian smearing of 0.01 eV and a dipole correction. Each gas is one molecule in a box, at the same cutoff. Structures were converged on r²SCAN+rVV10's own forces, to 0.03 eV/Å unless a doubt says otherwise, by our optimiser, in which a learned potential only chooses the next point. Each energy is then a single point with a search for lower electronic states, magnetic ones included. The values in HSE06-D3(BJ), optB88-vdW, rev-vdW-DF2 and ωB97M-V are such single points on r²SCAN+rVV10's structures, and not those methods' own minima or saddles.", "search_for_poses": "Poses of the whole molecule were proposed by the learned potential PET-MAD-S 1.6.0 and another learned potential, from 240 starts and by brief heating. DFT relaxed 6 of the lowest. The bound state is the lowest that stayed whole, of those and of the reactions' own starts, and a lower one may exist.", "search_for_reactions": "The sorts of reaction were chosen by rule, from the molecule's groups and the face's sites. Each was searched with the potential PET-MAD (PET-MAD-S 1.6, learned from r²SCAN without spin), with D3(BJ) added, from many docked starts at a few sites of each kind and from the lowest poses, by climbing from half-made bonds and by driving them. A second search with a learned potential proposed further paths. DFT followed the likeliest paths of the likeliest sorts, going by their tops and by how firmly their products are held. A product is its own path's, and a lower one may lie at another site. A saddle has a negative curvature in DFT, and was followed down on both sides. No barrier was searched for between the gas, the bound state and a path's own start. A lower path, or another reaction altogether, may exist.", "warnings": "The optimiser's points go through the program's interface for dynamics, which can warn of a trajectory's energy whenever the search jumps to an unrelated structure. A real change of electronic state at a given structure shows against its single point, and is then listed as a doubt.", "states": "All of these are r²SCAN+rVV10's, unless a key names another method. An atom's number is its place in the cell, and a bonded neighbour is any atom within about 1.3 times the sum of the covalent radii, which at a saddle can be a mere contact. Energies count from the surface before the step, with any arriving gas far away. An imaginary wavenumber is from DFT's curvature along a direction that the optimiser's model gave, so its size is a lower limit. A slab's gap and edges are those of the whole thin slab at its k-points, surface states and underside included, so they aren't the material's own. Where a molecule has no bound empty level, its LUMO is a state of its box. The dipole is the whole cell's, and is positive where its positive end is on top. Lists of vibrations hold the other atoms still, and so can give a smaller imaginary one. Positions are those of the molecule and the atoms that hold it, with the vacuum along +z."}, "known_errors": ["This method's transition states missed our check against measurements: r²SCAN+rVV10 put 18 of 19, mostly of small molecules on silicon and metals, lower against the gas than experiments do, and was off by 0.38 eV on average (76% of their mean size, or 3.7 decades in a rate at 250 °C), and rev-vdW-DF2 by 0.30 eV (59%). A second check judged r²SCAN+rVV10's mean errors by pass marks that we fixed beforehand. Its measurements are mostly of small molecules, and its desorptions mostly of weakly bound ones, near 200 K. The 55 free-energy barriers to desorption from metals were 22% off, mostly too high, which passes, but is no better than guessing one value for all (rev-vdW-DF2 was 30% off, mostly too low, and misses). Without Au and Ag r²SCAN+rVV10's error is 32%, which would miss. The 31 on bare oxides and graphite were 18% off, which passes (rev-vdW-DF2 was 29% off, and misses). The 20 prefactors of desorption were 1.5 decades off, mostly too high, which only just passes, but is no better than guessing one value for all. The 16 free-energy barriers to a first reaction on metals were 26% off, mostly too low, which misses (rev-vdW-DF2 was 26% off, mostly too low, and misses). The 14 free-energy barriers to a layer's decomposition on metals were 51% off, mostly too high, which misses, and is no better than guessing one value for all (rev-vdW-DF2 was 50% off, and misses). The worst was four times too high, in a perfect layer that left its fragments no free site, and 3 more layers gave no value. The 10 chances that a precursor reacts at a collision were 4.2 decades off, too high in 8, which misses, and is no better than guessing one value for all (rev-vdW-DF2 was 4.0 decades off, too high in 8, and misses). About half of those references are our estimates from the dose that saturates a face, whereas the calculation is for its best site. The 12 chances that H₂ or CH₄ reacts at a collision with a metal were 1.6 decades off, too high in 12, which passes (rev-vdW-DF2 was 1.0 decades off, too high in 10, and passes). The 43 full layers' densities were 27% off, which misses. On metals the outcome was right for 42 of 43 molecules that react on heating, and 18 of 27 that leave whole, which misses. Another 5 of its slowest cases hadn't ended. No rate was checked for a precursor of Mo, Ru or Hf, on a native oxide, or for any precursor on a layer.", "In r²SCAN+rVV10, 39 bound states moved by 0.02 eV on average (1% of the binding), and by 0.2 eV at most. The tops of 34 fastest reactions moved by 0.11 eV (11% of the barrier): four were lower by 0.1 to 0.5 eV, and three were higher, the worst by 0.8 and 1.2 eV. Once a slower reaction's top fell by 0.5 eV, which made it the fastest. Both searches share their potentials and their rules for sites, so they can miss the same path.", "Outside the rates, energies are electronic ones, extrapolated to no smearing, with no zero-point, thermal or entropy terms and no spin–orbit coupling. They hold for this slab and coverage, and the slab's size wasn't varied for this case.", "The face is one ideal slab, without steps, defects or impurities other than any that its description names, and it carries one such molecule in each cell.", "These are calculated steps on ideal slabs, and no forecast of whether or where a film grows, even where the methods agree. A rule that we built on such steps called 22 of 50 published cases of selective deposition rightly (44%), where always saying “no selectivity” gets 25.", "The SiOCH slab may not be in its lowest form. "], "doubts": ["This is one patch of 1.5 nm² of one glass, whose sites differ from each other and from other patches'. It has strained small rings, and hollows about 5 Å deep. Its methyls are all on top, where a real low-k film also has them inside, and often pores."], "binding": {"value": {"quantity": "adsorption energy, which is negative where it binds. With its sign turned it's the barrier to desorption, if none lies in the way of adsorption", "eV": {"r²SCAN+rVV10": -0.74, "HSE06-D3(BJ)": -0.74, "optB88-vdW": -0.91, "rev-vdW-DF2": -0.65, "ωB97M-V": -0.74}, "agreement": "The slab's 5 methods with dispersion agree on the sign, and span 0.26 eV, or 35% of r²SCAN+rVV10's value."}, "relaxed_poses_above_the_lowest_in_r²SCAN+rVV10_eV": "0.00, 0.01, 0.05, 0.06, 0.06, 0.12. These are the relaxations' own energies, before any search for a lower magnetic state.", "held_by": "1 hydrogen bond between its S and the face's H", "shortest_distances_Å": {"its S to the face's H": 2.28}, "states": {"the surface alone": {"bonded_neighbours_Å": {"H96": "C94 1.09", "H107": "O106 0.96"}, "bader_charges_e": {"H96": 0.02, "H107": 0.61}, "gap_eV": {"r²SCAN+rVV10": 6.29, "HSE06-D3(BJ)": 7.33}, "band_edges_from_the_vacuum_eV": {"r²SCAN+rVV10": {"highest_filled": -7.73, "lowest_empty": -1.43}, "HSE06-D3(BJ)": {"highest_filled": -8.57, "lowest_empty": -1.24}}, "dipole_e_Å": -0.13}, "the free molecule": {"bonded_neighbours_Å": {"F112": "C111 1.35", "S116": "H121 1.34, C115 1.82"}, "bader_charges_e": {"F112": -0.67, "S116": 0.03}, "homo_lumo_gap_eV": {"r²SCAN+rVV10": 5.52, "HSE06-D3(BJ)": 6.07}}, "the bound molecule": {"bonded_neighbours_Å": {"H96": "C94 1.09", "H107": "O106 0.97", "F112": "C111 1.35", "S116": "H121 1.34, C115 1.82"}, "bader_charges_e": {"H96": 0.04, "H107": 0.61, "F112": -0.68, "S116": -0.03, "sum over the atoms from the gas": 0.02}, "gap_eV": {"r²SCAN+rVV10": 5.02, "HSE06-D3(BJ)": 5.83}, "dipole_e_Å": -0.19}}, "vibrations": {"method": "r²SCAN+rVV10, harmonic, with imaginary wavenumbers written as negative", "moving_atoms": "C3H5F3S", "zero_point_energy_less_the_reactants_eV": 0.03, "wavenumbers_per_cm": [3151, 3098, 3068, 3045, 2691, 1475, 1457, 1382, 1325, 1288, 1240, 1220, 1129, 1092, 1066, 964, 888, 835, 782, 743, 634, 548, 535, 388, 365, 315, 244, 171, 113, 108, 86, 67, 65, 56, 39, 31]}, "positions_Å": "C94 19.37 2.76 16.51; H96 18.51 3.42 16.58; O106 11.10 0.91 15.90; H107 12.01 0.58 16.04; F110 16.40 3.58 14.76; C111 15.52 3.89 15.73; F112 16.24 4.17 16.84; F113 14.91 5.03 15.37; C114 14.53 2.77 15.97; C115 15.25 1.47 16.30; S116 14.06 0.29 17.01; H117 13.91 2.67 15.08; H118 13.89 3.10 16.79; H119 16.04 1.64 17.04; H120 15.70 1.04 15.41; H121 14.68 -0.83 16.63"}, "reactions": [{"sort": "condensation of its S–H with the face's O–H group", "equation": "OH* + CF₃C₂H₄SH → C₃H₄F₃S* + H₂O", "reacting_bonds": {"where_the_path's_search_began": "in place of an OH bonded to one Si, with the molecule's hydrogen going straight to the OH", "bonds_to_form": ["H121–O106", "Si71–S116"], "bonds_to_break": ["S116–H121", "Si71–O106"]}, "outcome": "One saddle was found on the path. The product has a lower form, which a learned potential found and DFT relaxed, and the way to it wasn't calculated.", "values": [{"quantity": "barrier, from the bound molecule to the highest saddle", "eV": {"r²SCAN+rVV10": 1.67, "HSE06-D3(BJ)": 1.68, "optB88-vdW": 1.76, "rev-vdW-DF2": 1.6, "ωB97M-V": 1.82}, "agreement": "The slab's 5 methods with dispersion span 0.22 eV, or 13% of r²SCAN+rVV10's value."}, {"quantity": "energy of the highest saddle, from the reactants apart", "eV": {"r²SCAN+rVV10": 0.93, "HSE06-D3(BJ)": 0.94, "optB88-vdW": 0.85, "rev-vdW-DF2": 0.94, "ωB97M-V": 1.07}, "agreement": "The slab's 5 methods with dispersion agree on the sign, and span 0.22 eV, or 24% of r²SCAN+rVV10's value."}, {"quantity": "reaction energy with all the products on the surface, from the reactants apart", "eV": {"r²SCAN+rVV10": 0.06, "HSE06-D3(BJ)": -0.01, "optB88-vdW": -0.08, "rev-vdW-DF2": 0.08, "ωB97M-V": 0.07}, "agreement": "The slab's 5 methods with dispersion disagree on the sign, and span 0.16 eV, about a value near zero."}, {"quantity": "reaction energy with the by-product in the gas, from the reactants apart", "eV": {"r²SCAN+rVV10": 0.43, "HSE06-D3(BJ)": 0.32, "optB88-vdW": 0.32, "rev-vdW-DF2": 0.41, "ωB97M-V": 0.41}, "agreement": "The slab's 5 methods with dispersion agree on the sign, and span 0.11 eV, or 26% of r²SCAN+rVV10's value."}, {"quantity": "the same, with the product in its settled form", "eV": {"r²SCAN+rVV10": 0.3, "HSE06-D3(BJ)": 0.18, "optB88-vdW": 0.14, "rev-vdW-DF2": 0.28, "ωB97M-V": 0.27}, "agreement": "The slab's 5 methods with dispersion agree on the sign, and span 0.16 eV, or 53% of r²SCAN+rVV10's value."}, {"quantity": "desorption energy of the by-product, which includes the surface's relaxation afterwards, with no barrier searched for", "eV": {"r²SCAN+rVV10": 0.37, "HSE06-D3(BJ)": 0.33, "optB88-vdW": 0.39, "rev-vdW-DF2": 0.33, "ωB97M-V": 0.34}, "agreement": "The slab's 5 methods with dispersion agree on the sign, and span 0.06 eV, or 16% of r²SCAN+rVV10's value."}], "states": [{"state": "the path's start", "is": "a minimum", "energy_eV": -0.38, "lengths_Å": {"H121–O106": 2.22, "Si71–S116": 4.23, "S116–H121": 1.34, "Si71–O106": 1.63}, "bonded_neighbours_Å": {"Si71": "O78 1.61, O65 1.62, O106 1.63, O66 1.63", "O106": "H107 0.96, Si71 1.63", "S116": "H121 1.34, C115 1.83", "H121": "S116 1.34"}, "bader_charges_e": {"Si71": 3.35, "O106": -1.43, "S116": -0.04, "H121": 0.01, "sum over the atoms from the gas": -0.01}, "gap_eV": {"r²SCAN+rVV10": 4.51, "HSE06-D3(BJ)": 5.32}, "dipole_e_Å": -0.22}, {"state": "the saddle", "is": "a saddle", "energy_eV": 0.93, "lengths_Å": {"H121–O106": 1.11, "Si71–S116": 2.45, "S116–H121": 1.77, "Si71–O106": 1.79}, "angles_deg": {"S116–H121–O106": 129, "Si71–O106–H121": 95, "H121–S116–Si71": 60, "O106–Si71–S116": 74}, "imaginary_wavenumber_per_cm": 511, "bonded_neighbours_Å": {"Si71": "O78 1.63, O66 1.65, O65 1.67, O106 1.79, S116 2.45", "O106": "H107 0.97, H121 1.11, Si71 1.79", "S116": "C115 1.82, Si71 2.45", "H121": "O106 1.11"}, "bader_charges_e": {"Si71": 3.28, "O106": -1.34, "S116": -0.57, "H121": 0.54}, "gap_eV": {"r²SCAN+rVV10": 4.83, "HSE06-D3(BJ)": 5.57}, "dipole_e_Å": -0.13}, {"state": "the path's end", "is": "a minimum", "energy_eV": 0.06, "lengths_Å": {"H121–O106": 0.97, "Si71–S116": 2.11, "S116–H121": 2.6, "Si71–O106": 4.21}, "bonded_neighbours_Å": {"Si71": "O78 1.61, O65 1.63, O66 1.64, S116 2.11", "O106": "H107 0.96, H121 0.97", "S116": "C115 1.84, Si71 2.11", "H121": "O106 0.97"}, "bader_charges_e": {"Si71": 3.24, "O106": -1.17, "S116": -0.78, "H121": 0.57}, "gap_eV": {"r²SCAN+rVV10": 5.01, "HSE06-D3(BJ)": 5.82}, "dipole_e_Å": -0.38}, {"state": "the surface after the step", "is": "a minimum", "lengths_Å": {"Si71–S116": 2.11}, "bonded_neighbours_Å": {"Si71": "O78 1.61, O65 1.62, O66 1.64, S116 2.11", "S116": "C115 1.83, Si71 2.11"}, "bader_charges_e": {"Si71": 3.24, "S116": -0.77}, "gap_eV": {"r²SCAN+rVV10": 4.99, "HSE06-D3(BJ)": 5.78}, "band_edges_from_the_vacuum_eV": {"r²SCAN+rVV10": {"highest_filled": -6.49, "lowest_empty": -1.5}, "HSE06-D3(BJ)": {"highest_filled": -7.07, "lowest_empty": -1.29}}, "dipole_e_Å": -0.21}, {"state": "the leaving gas", "is": "a molecule of H₂O", "lengths_Å": {"H121–O106": 0.96}, "bonded_neighbours_Å": {"O106": "H107 0.96, H121 0.96", "H121": "O106 0.96"}, "bader_charges_e": {"O106": -1.14, "H121": 0.57}, "homo_lumo_gap_eV": {"r²SCAN+rVV10": 7.22, "HSE06-D3(BJ)": 7.97}}, {"state": "the settled product", "bonded_neighbours_Å": {"Si71": "O78 1.61, O65 1.62, O66 1.65, S116 2.11", "S116": "C115 1.83, Si71 2.11"}, "bader_charges_e": {"Si71": 3.24, "S116": -0.76}, "gap_eV": {"r²SCAN+rVV10": 4.94, "HSE06-D3(BJ)": 5.75}, "dipole_e_Å": -0.18}], "vibrations_at_its_top": {"method": "r²SCAN+rVV10, harmonic, with imaginary wavenumbers written as negative", "moving_atoms": "C3H6F3OSSi", "zero_point_energy_less_the_reactants_eV": -0.01, "wavenumbers_per_cm": [3688, 3116, 3094, 3056, 3046, 1895, 1476, 1461, 1378, 1326, 1275, 1240, 1219, 1164, 1120, 1072, 1051, 956, 860, 845, 824, 771, 763, 683, 639, 550, 547, 537, 520, 419, 398, 362, 339, 309, 208, 170, 138, 126, 111, 87, 77, 60, 46, 13, -496]}, "positions_Å": {"the saddle": "O65 10.77 1.69 13.42; O66 10.65 -0.83 13.96; Si71 10.29 0.64 14.63; O78 8.81 1.27 14.83; O106 11.65 1.26 15.63; H107 11.95 2.17 15.51; F110 12.61 -3.81 18.33; C111 11.31 -3.73 18.65; F112 10.67 -4.66 17.90; F113 11.19 -4.12 19.93; C114 10.74 -2.36 18.44; C115 10.84 -1.87 17.00; S116 9.94 -0.29 16.87; H117 11.26 -1.68 19.12; H118 9.70 -2.40 18.76; H119 10.38 -2.58 16.32; H120 11.88 -1.74 16.70; H121 11.25 0.87 16.59", "the surface after the step": "O65 10.78 1.78 13.43; O66 10.62 -0.82 13.91; Si71 10.29 0.67 14.51; O78 8.74 1.03 14.77; F110 15.15 -1.16 17.43; C111 14.04 -1.50 18.11; F112 13.70 -2.74 17.71; F113 14.38 -1.59 19.41; C114 12.93 -0.51 17.91; C115 12.51 -0.38 16.45; S116 11.20 0.91 16.40; H117 13.28 0.45 18.30; H118 12.09 -0.83 18.52; H119 12.10 -1.32 16.08; H120 13.35 -0.07 15.83"}}, {"sort": "scission of its S–H bond", "equation": "CF₃C₂H₄SH → C₃H₄F₃S* + H*, by S–H scission, opening one of the face's Si–O bonds", "reacting_bonds": {"where_the_path's_search_began": "with the molecule's H brought to an O atom bonded to two Si, and its S to a Si atom bonded to four O, across the bond between those", "bonds_to_form": ["H121–O56", "S116–Si62"], "bonds_to_break": ["S116–H121", "O56–Si62"]}, "outcome": "One saddle was found on the path.", "values": [{"quantity": "barrier, from the bound molecule to the highest saddle", "eV": {"r²SCAN+rVV10": 1.44, "HSE06-D3(BJ)": 1.48, "optB88-vdW": 1.48, "rev-vdW-DF2": 1.42, "ωB97M-V": 1.61}, "agreement": "The slab's 5 methods with dispersion span 0.19 eV, or 13% of r²SCAN+rVV10's value."}, {"quantity": "energy of the highest saddle, from the reactants apart", "eV": {"r²SCAN+rVV10": 0.7, "HSE06-D3(BJ)": 0.74, "optB88-vdW": 0.57, "rev-vdW-DF2": 0.77, "ωB97M-V": 0.87}, "agreement": "The slab's 5 methods with dispersion agree on the sign, and span 0.30 eV, or 43% of r²SCAN+rVV10's value."}, {"quantity": "reaction energy with all the products on the surface, from the reactants apart", "eV": {"r²SCAN+rVV10": 0.21, "HSE06-D3(BJ)": 0.19, "optB88-vdW": 0.16, "rev-vdW-DF2": 0.39, "ωB97M-V": 0.18}, "agreement": "The slab's 5 methods with dispersion agree on the sign, and span 0.23 eV, or 110% of r²SCAN+rVV10's value."}], "states": [{"state": "the saddle", "is": "a saddle", "energy_eV": 0.7, "lengths_Å": {"H121–O56": 1.3, "S116–Si62": 2.35, "S116–H121": 1.55, "O56–Si62": 1.87}, "angles_deg": {"S116–H121–O56": 133, "Si62–O56–H121": 86, "H121–S116–Si62": 65, "O56–Si62–S116": 76}, "imaginary_wavenumber_per_cm": 951, "bonded_neighbours_Å": {"O56": "Si41 1.63, Si62 1.87", "Si62": "O68 1.65, O49 1.66, O89 1.66, O56 1.87, S116 2.35", "S116": "H121 1.55, C115 1.84, Si62 2.35", "H121": "S116 1.55"}, "bader_charges_e": {"O56": -1.56, "Si62": 3.25, "S116": -0.49, "H121": 0.43, "sum over the atoms from the gas": -0.02}, "gap_eV": {"r²SCAN+rVV10": 6.0, "HSE06-D3(BJ)": 6.86}, "dipole_e_Å": 0.06}, {"state": "the path's end", "is": "a minimum", "energy_eV": 0.21, "lengths_Å": {"H121–O56": 0.97, "S116–Si62": 2.18, "S116–H121": 2.46, "O56–Si62": 2.35}, "bonded_neighbours_Å": {"O56": "H121 0.97, Si41 1.63", "Si62": "O49 1.64, O68 1.64, O89 1.64, S116 2.18", "S116": "C115 1.84, Si62 2.18", "H121": "O56 0.97"}, "bader_charges_e": {"O56": -1.47, "Si62": 3.21, "S116": -0.71, "H121": 0.63, "sum over the atoms from the gas": -0.09}, "gap_eV": {"r²SCAN+rVV10": 4.99, "HSE06-D3(BJ)": 5.76}, "dipole_e_Å": -0.02}]}], "rates": {"about": "Rates are by transition-state theory, from each named method's energies on r²SCAN+rVV10's structures, with a value for each temperature. The spread is the range of the methods' logarithms. rev-vdW-DF2 and optB88-vdW are close kin, so their agreement shows little. Gases are ideal, with their translation, rigid rotation, symmetry number and spin. Calculated vibrations are r²SCAN+rVV10's harmonic ones, of the whole molecule and of the surface's light atoms that it engages. A small imaginary one counts as real, and any under 50 cm⁻¹ is raised to that. Estimated vibrations come from a rule of ours, which turns a gas's rigid motions into soft vibrations and is fitted to calculated ones, so their prefactors are only typical ones. On 919 calculated states, most of them outside that fit, it misses the free energy's thermal part by 12% on average (about 13-fold in a rate at 280 °C), and by far more with bulky ligands, so it's shifted to match a like calculated state where there is one. Every site is taken to cover 0.2 nm², to match the calculated one, to ignore its neighbours and to trap each molecule that strikes it while it's empty. Desorption follows from that by detailed balance. “At once” marks a constant over kT/h, about 10¹³ s⁻¹, where this theory fails and no spread is given. A reaction's rate is how fast an unreacted site is converted for good, if that were its only reaction. A product can fall back until its by-product leaves, or until a further step uses it up, which is assumed to take a second. Only the time that a site spends unreacted is counted, so a rate can exceed that step's. The rate includes the wait for a molecule, so it can't exceed the collisions, and methods that all reach that limit may still differ on the barrier. Tunnelling, other conformers and a weakly bound molecule's free gliding are left out, so the spread isn't the whole error. These are single steps on an ideal face, and not rates of growth.", "celsius": [150, 250, 350, 450], "gas_pressure_Pa": 10, "log10_collisions_with_a_site_per_second": [4.4, 4.3, 4.3, 4.2], "the_whole_molecule": {"vibrations": "calculated", "entropy_of_adsorption_J_per_mol_K_at_250_C_and_1_bar": -177, "desorption": {"log10_prefactor_per_second_at_250_C": 17.3, "arrhenius_activation_energy_eV_at_250_C": {"r²SCAN+rVV10": 0.62, "rev-vdW-DF2": 0.54, "optB88-vdW": 0.79, "HSE06-D3(BJ)": 0.62, "ωB97M-V": 0.63}, "log10_rate_constant_per_second": {"r²SCAN+rVV10": [9.9, 11.3, 12.3, 13.0], "rev-vdW-DF2": [10.9, 12.1, 13.0, "at once"], "optB88-vdW": [7.9, 9.7, 10.9, 11.8], "HSE06-D3(BJ)": [9.9, 11.3, 12.3, 12.9], "ωB97M-V": [9.8, 11.3, 12.2, 12.9], "spread": [3.0, 2.4, 2.1, null]}}, "log10_share_of_sites_taken_if_it_did_not_react": {"r²SCAN+rVV10": [-5.6, -7.0, -8.0, -8.7], "rev-vdW-DF2": [-6.5, -7.8, -8.7, -9.3], "optB88-vdW": [-3.5, -5.4, -6.7, -7.5], "HSE06-D3(BJ)": [-5.5, -7.0, -8.0, -8.7], "ωB97M-V": [-5.5, -7.0, -8.0, -8.7], "spread": [3.0, 2.4, 2.0, 1.8]}}, "reactions": [{"equation": "OH* + CF₃C₂H₄SH → C₃H₄F₃S* + H₂O", "vibrations": "calculated", "over_its_transition_state_from_the_bound_molecule": {"log10_prefactor_per_second_at_250_C": 11.7, "arrhenius_activation_energy_eV_at_250_C": {"r²SCAN+rVV10": 1.62, "rev-vdW-DF2": 1.54, "optB88-vdW": 1.71, "HSE06-D3(BJ)": 1.63, "ωB97M-V": 1.76}, "log10_rate_constant_per_second": {"r²SCAN+rVV10": [-7.5, -3.8, -1.3, 0.5], "rev-vdW-DF2": [-6.6, -3.1, -0.7, 1.0], "optB88-vdW": [-8.6, -4.7, -2.1, -0.2], "HSE06-D3(BJ)": [-7.6, -3.9, -1.4, 0.4], "ωB97M-V": [-9.3, -5.3, -2.5, -0.6], "spread": [2.7, 2.2, 1.8, 1.6]}}, "log10_reverse_rate_constant_per_second": {"r²SCAN+rVV10": [1.7, 3.4, 4.6, 5.4], "rev-vdW-DF2": [1.9, 3.5, 4.7, 5.5], "optB88-vdW": [1.0, 2.8, 4.1, 5.0], "HSE06-D3(BJ)": [0.7, 2.6, 3.9, 4.8], "ωB97M-V": [0.1, 2.1, 3.5, 4.5], "spread": [1.8, 1.4, 1.2, 1.0]}, "desorption_of_its_by_product": {"log10_prefactor_per_second_at_250_C": 14.4, "arrhenius_activation_energy_eV_at_250_C": {"r²SCAN+rVV10": 0.25, "rev-vdW-DF2": 0.21, "optB88-vdW": 0.28, "HSE06-D3(BJ)": 0.22, "ωB97M-V": 0.23}, "log10_rate_constant_per_second": {"r²SCAN+rVV10": [11.3, 11.9, 12.3, 12.6], "rev-vdW-DF2": [11.8, 12.3, 12.7, 12.9], "optB88-vdW": [11.0, 11.7, 12.1, 12.4], "HSE06-D3(BJ)": [11.8, 12.3, 12.6, 12.8], "ωB97M-V": [11.6, 12.2, 12.5, 12.7], "spread": [0.8, 0.6, 0.6, 0.5]}}, "log10_chance_that_a_colliding_molecule_reacts_before_it_leaves": {"r²SCAN+rVV10": [-17.4, -15.2, -13.6, -12.5], "rev-vdW-DF2": [-17.5, -15.3, -13.7, -12.5], "optB88-vdW": [-16.5, -14.4, -13.0, -11.9], "HSE06-D3(BJ)": [-17.5, -15.2, -13.7, -12.5], "ωB97M-V": [-19.1, -16.5, -14.8, -13.5], "spread": [2.6, 2.1, 1.8, 1.6]}, "log10_rate_per_site_per_second_if_it_were_the_only_reaction": {"r²SCAN+rVV10": [-13.1, -10.9, -9.4, -8.3], "rev-vdW-DF2": [-13.2, -11.0, -9.4, -8.3], "optB88-vdW": [-12.1, -10.1, -8.7, -7.7], "HSE06-D3(BJ)": [-13.2, -10.9, -9.4, -8.3], "ωB97M-V": [-14.8, -12.2, -10.5, -9.2], "spread": [2.7, 2.1, 1.8, 1.5]}}, {"equation": "CF₃C₂H₄SH → C₃H₄F₃S* + H*, by S–H scission, opening one of the face's Si–O bonds", "note": "By r²SCAN+rVV10 at 150 °C its product mostly falls back, so its rate rests on the assumed further step, and would be higher if that is quicker.", "vibrations": "calculated and estimated", "over_its_transition_state_from_the_bound_molecule": {"log10_prefactor_per_second_at_250_C": 11.7, "log10_rate_constant_per_second": {"r²SCAN+rVV10": [-4.8, -1.6, 0.5, 2.1], "rev-vdW-DF2": [-4.6, -1.5, 0.6, 2.2], "optB88-vdW": [-5.2, -2.0, 0.2, 1.8], "HSE06-D3(BJ)": [-5.2, -2.0, 0.2, 1.8], "ωB97M-V": [-6.8, -3.3, -0.9, 0.9], "spread": [2.2, 1.8, 1.5, 1.3]}}, "log10_rate_per_site_per_second_if_it_were_the_only_reaction": {"r²SCAN+rVV10": [-17.7, -17.1, -16.7, -16.4], "rev-vdW-DF2": [-19.8, -18.8, -18.1, -17.6], "optB88-vdW": [-17.0, -16.6, -16.2, -16.0], "HSE06-D3(BJ)": [-17.5, -16.9, -16.6, -16.3], "ωB97M-V": [-17.4, -16.8, -16.5, -16.2], "spread": [2.8, 2.2, 1.9, 1.6]}}]}, "run_times": ["placing of the adsorbate's starts, by geometry alone: 4 s on 4 vCPUs (AMD EPYC).", "relaxations with a learned potential, and not DFT, 2 runs (121 atoms): 3 to 35 s each on one shared H100.", "anneals by molecular dynamics, and relaxations with a learned potential, and not DFT, 3 runs (118 to 121 atoms): 38 to 85 s each on one shared H100.", "search for poses with the learned potential PET-MAD-S 1.6.0 and D3 (121 atoms): 1,891 s on 16 vCPUs (AMD EPYC).", "r²SCAN+rVV10 relaxation, with the learned potential PET-MAD choosing the steps, 12 runs (109 to 121 atoms): 40 to 154 s each on 16 vCPUs (AMD EPYC, Intel Xeon).", "r²SCAN+rVV10 single point, with a search for lower electronic states, 13 runs (109 to 121 atoms): 48 to 181 s each on 16 vCPUs (AMD EPYC, Intel Xeon).", "r²SCAN+rVV10 relaxation of a molecule in the DFT code, with the learned potential PET-MAD choosing the steps, 2 runs (3 to 12 atoms): 29 to 48 s each on 8 vCPUs (AMD EPYC, Intel Xeon).", "r²SCAN+rVV10 single point of a molecule in the DFT code, with a search for lower electronic states, 2 runs (3 to 12 atoms): 38 to 59 s each on 8 vCPUs (AMD EPYC, Intel Xeon).", "search for the step's paths with the learned potential PET-MAD and D3(BJ), 2 runs (121 atoms): 2,470 to 5,099 s each on 16 vCPUs (AMD EPYC).", "first guesses at the step's saddles with the learned potential PET-MAD and D3(BJ), 2 runs (121 atoms): 638 to 680 s each on 16 vCPUs (AMD EPYC).", "searches for saddles and their ends with a learned potential, and not DFT, 6 runs (121 atoms): 28 to 361 s each on one shared H100.", "turning groups about their bonds, with no energies, 2 runs: 3 s each on 4 vCPUs (AMD EPYC).", "checks of the proposed structures with the learned potential PET-MAD and D3(BJ), 2 runs (121 atoms): 136 to 206 s each on 8 vCPUs (AMD EPYC).", "r²SCAN+rVV10 search for saddles and their ends in the DFT code, with the learned potential PET-MAD choosing the steps, 2 runs (121 atoms): 749 to 1,082 s each on 32 vCPUs (Intel Xeon).", "rev-vdW-DF2 single point of a molecule in the DFT code, with a search for lower electronic states, 2 runs (3 to 12 atoms): 25 to 50 s each on 8 vCPUs (AMD EPYC, Intel Xeon).", "optB88-vdW single point of a molecule in the DFT code, with a search for lower electronic states, 2 runs (3 to 12 atoms): 23 to 45 s each on 8 vCPUs (AMD EPYC, Intel Xeon).", "HSE06-D3(BJ) single point of a molecule in the DFT code, with a search for lower electronic states, 2 runs (3 to 12 atoms): 43 to 150 s each on 8 vCPUs (Intel Xeon).", "ωB97M-V single point of a molecule in the DFT code, with a search for lower electronic states, 2 runs (3 to 12 atoms): 134 to 319 s each on 8 vCPUs (Intel Xeon).", "rev-vdW-DF2 single point, with a search for lower electronic states, 3 runs (109 to 121 atoms): 55 to 63 s each on 16 vCPUs (AMD EPYC, Intel Xeon).", "optB88-vdW single point, with a search for lower electronic states, 3 runs (109 to 121 atoms): 39 to 101 s each on 16 vCPUs (AMD EPYC, Intel Xeon).", "HSE06-D3(BJ) single point, with a search for lower electronic states (109 atoms): 19 s on one H200.", "ωB97M-V single point, with a search for lower electronic states (109 atoms): 32 s on one H200.", "rev-vdW-DF2 single points on 3 structures in the DFT code, with a search for lower electronic states (121 atoms): 135 s on 16 vCPUs (AMD EPYC).", "optB88-vdW single points on 3 structures in the DFT code, with a search for lower electronic states (121 atoms): 185 s on 16 vCPUs (AMD EPYC).", "HSE06-D3(BJ) single points on 3 structures in the DFT code, with a search for lower electronic states (121 atoms): 1,347 s on 16 vCPUs (Intel Xeon).", "ωB97M-V single points on 3 structures in the DFT code, with a search for lower electronic states (121 atoms): 1,335 s on 16 vCPUs (AMD EPYC).", "HSE06-D3(BJ) single point, with a search for lower electronic states, 2 runs (118 to 121 atoms): 206 to 213 s each on 16 vCPUs (AMD EPYC).", "ωB97M-V single point, with a search for lower electronic states, 2 runs (118 to 121 atoms): 548 to 1,334 s each on 16 vCPUs (AMD EPYC, Intel Xeon).", "rev-vdW-DF2 single points on 4 structures in the DFT code, with a search for lower electronic states (121 atoms): 190 s on 16 vCPUs (AMD EPYC).", "optB88-vdW single points on 4 structures in the DFT code, with a search for lower electronic states (121 atoms): 169 s on 16 vCPUs (AMD EPYC).", "HSE06-D3(BJ) single points on 4 structures in the DFT code, with a search for lower electronic states (121 atoms): 1,622 s on 16 vCPUs (Intel Xeon).", "ωB97M-V single points on 4 structures in the DFT code, with a search for lower electronic states (121 atoms): 1,818 s on 16 vCPUs (AMD EPYC).", "r²SCAN+rVV10 force constants by finite differences in the DFT code, 7 runs (109 to 121 atoms): 181 to 2,251 s each on 16 vCPUs (AMD EPYC, Intel Xeon).", "r²SCAN+rVV10 force constants by finite differences in the DFT code, 2 runs (3 to 12 atoms): 147 to 311 s each on 8 vCPUs (AMD EPYC, Intel Xeon)."]}